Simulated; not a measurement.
{"material": "amorphous Ge₃₆As₁₈Te₄₆", "nominal_atomic_percent": {"As": 18.0, "Ge": 36.0, "Te": 46.0}, "how_its_cells_were_made": "A learned potential (a NEP) cooled 6 melts of about 100 atoms (starting temperature 1200 K) at 0.7 K/ps, under 0.3 GPa, and another, PET-MAD, annealed them. VASP, in r²SCAN+rVV10 without spin, then relaxed each glass's atoms and volume at 0 K. The melts were cooled under a load, which was chosen to bring six trial glasses near their measured densities. So fast a quench leaves more disorder than a real glass has, and the composition may really crystallise or unmix.", "cell": "Number 4 of 6. One cell's values scatter about the glass's.", "atoms_in_the_cell": {"As": 18, "Ge": 36, "Te": 46}, "structure": {"method": "A learned potential's quench, last relaxed in r²SCAN+rVV10 by our DFT code.", "cubic_cell_side_angstrom": 14.477, "positions_angstrom": {"As": [[5.19, 10.7, 13.59], [10.44, 8.84, 7.08], [12.9, 3.03, 8.14], [2.34, 3.64, 13.54], [0.87, 8.72, 2.46], [1.05, 6.16, 7.95], [6.52, 2.24, 8.1], [12.51, 8.75, 13.76], [3.41, 11.94, 12.41], [7.19, 2.05, 5.72], [1.67, 10.18, 0.64], [3.29, 2.53, 1.03], [5.56, 0.21, 2.16], [3.0, 11.95, 1.81], [3.05, 6.95, 13.24], [4.6, 0.76, 14.43], [13.82, 3.45, 1.46], [1.89, 5.63, 0.56]], "Ge": [[10.56, 10.23, 11.26], [14.42, 2.78, 10.03], [12.49, 9.7, 5.34], [10.3, 6.93, 2.75], [13.24, 9.94, 2.95], [5.13, 4.15, 1.11], [13.12, 5.5, 8.12], [2.92, 8.88, 8.63], [5.78, 10.6, 4.67], [3.76, 8.93, 0.1], [5.53, 8.23, 1.74], [8.8, 4.9, 2.02], [4.67, 13.57, 11.09], [2.91, 13.44, 14.33], [0.24, 11.02, 8.85], [7.62, 4.51, 8.37], [7.28, 9.94, 2.69], [1.09, 12.91, 3.04], [11.43, 2.82, 1.14], [6.9, 9.55, 12.06], [0.25, 2.39, 13.89], [9.0, 13.86, 2.85], [8.11, 5.11, 10.82], [0.16, 6.76, 11.6], [6.71, 8.23, 8.17], [11.65, 13.45, 4.4], [0.16, 2.54, 6.5], [8.07, 0.96, 9.63], [8.66, 2.41, 13.37], [1.2, 0.65, 9.73], [5.17, 5.6, 13.57], [3.69, 3.1, 7.42], [7.17, 5.48, 4.48], [11.41, 6.53, 6.66], [1.42, 12.26, 5.39], [1.69, 9.86, 4.55]], "Te": [[12.52, 11.19, 12.76], [12.87, 2.56, 12.07], [7.57, 13.9, 5.33], [8.5, 11.79, 11.38], [12.27, 6.3, 10.41], [10.24, 4.68, 14.15], [1.21, 9.22, 10.75], [1.73, 4.64, 5.9], [9.63, 13.51, 8.74], [11.89, 10.19, 8.94], [4.72, 2.59, 4.94], [3.06, 11.59, 8.13], [7.12, 2.55, 1.67], [13.73, 5.74, 0.14], [4.77, 13.01, 4.79], [13.36, 1.45, 4.53], [7.08, 12.78, 1.28], [12.46, 6.51, 4.24], [10.26, 0.59, 6.46], [3.99, 8.76, 5.17], [13.28, 12.34, 1.88], [3.38, 1.35, 10.96], [9.6, 4.58, 6.57], [5.72, 4.05, 11.57], [10.22, 8.04, 12.66], [10.32, 3.15, 3.44], [9.66, 2.81, 10.63], [0.54, 14.31, 13.64], [8.44, 7.94, 4.43], [5.6, 12.42, 9.01], [1.18, 1.07, 3.01], [10.62, 0.69, 14.39], [1.72, 4.81, 10.17], [7.26, 10.44, 6.88], [2.02, 0.78, 7.21], [13.97, 13.25, 10.24], [5.11, 8.4, 10.22], [5.79, 5.98, 6.99], [0.26, 8.63, 6.39], [6.96, 0.14, 11.94], [13.27, 12.18, 6.17], [11.1, 9.3, 1.51], [9.03, 7.72, 9.19], [9.81, 11.47, 3.96], [4.73, 5.97, 3.04], [7.1, 7.2, 14.33]]}}, "density": {"method": "The volume that VASP's r²SCAN+rVV10 gave after the learned potential's quench.", "known_error": "It was about 4% under the measured density in 32 chalcogenide glasses and films.", "g_per_cm3": 5.38}, "thermal_conductivity": {"method": "Calculated by the harmonic theory of Allen and Feldman, in r²SCAN+rVV10 without spin, by our plane-wave PAW DFT code. That relaxed the cell's atoms again at its volume, to 0.003 eV/Å, and found its force constants by perturbation theory, at 300 eV and Γ. They were interpolated to 4×4×4 wavevectors, with the long-ranged forces of the Born charges. A mode's diffusivity sums its couplings to the others by the heat flux, and we gave that sum's delta function a Gaussian's standard deviation of 0.34 meV, which is four spacings of the lower half of the modes. The modes have Bose–Einstein statistics, and the structure is frozen at every temperature. Anharmonicity, the long free paths of sound waves, any electrons' heat and a film's interfaces are left out.", "known_error": "It usually reads low, and it failed its check on changes. For about 35 chalcogenide glasses and films at room temperature, it gave a median of about 0.75 of the measured value, and 0.6 to 1.15 for eight in ten. Most bulk selenides read about 0.7, as did Ge₂Sb₂Te₅, the best-measured film, while one laboratory's films and two Te-rich glasses mostly read high. It followed the changes among bulk Ge–Ga–Se glasses, but among like tellurides it did worse than assuming none. Other temperatures are unchecked, and many such glasses soften or crystallise below 600 K.", "at_300_k_w_per_m_k": 0.166, "along_x_y_and_z_at_300_k_w_per_m_k": [0.168, 0.179, 0.15], "by_temperature_w_per_m_k": {"100 K": 0.153, "150 K": 0.161, "200 K": 0.164, "250 K": 0.165, "300 K": 0.166, "400 K": 0.167, "500 K": 0.167, "600 K": 0.167}}, "dielectric_response": {"method": "Perturbation theory in r²SCAN+rVV10 by our DFT code, on one shifted k-point, with the ions' part from the harmonic modes at Γ. One soft mode can dominate that part in a cell.", "known_error": "These weren't checked against measurements, and defect levels in a quenched cell's gap can inflate them. In 99 chalcogenide cells the electronic constant was a median 6% above that of a method in VASP, and the static one 9%. In this cell, the program warned that the k-points may be too few for this response.", "electronic_dielectric_constant": 19.2, "static_dielectric_constant": 33.2, "mean_born_charges_e": {"As": 0.02, "Ge": 2.04, "Te": -1.61}}, "run_times": ["r²SCAN+rVV10 relaxation, perturbation theory with a field and Allen–Feldman sums in our DFT code (100 atoms): 704 s on 16 vCPUs (AMD EPYC)."]}